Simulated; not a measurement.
{"formula": "Na3Si17", "space_group": "Fd-3m", "property": "relaxed structure and ground state", "method": {"name": "OFR2", "program": "VASP 6.6.1", "in_general": "The crystal is relaxed with density functional theory in VASP, a plane-wave PAW code, using OFR2, a meta-GGA functional that takes the density's Laplacian in place of the orbitals' kinetic energy, with spin. DFT starts from a learned potential's guess (PET-MAD or PET-OMat) where that lies near the starting structure, and from the starting structure too where the guess goes far. A few collinear magnetic orders are tried wherever a moment survives, and the relaxation keeps the starting symmetry unless such an order lowers it. All this is at 0 K, for perfectly ordered crystals, without zero-point energy, spin–orbit coupling, a Hubbard U or long-range dispersion forces. VASP gives the energies, forces and stresses, and our own optimiser moves the atoms and the cell, with the stress corrected for the finite cutoff. In our tests 14 of 17 magnets with up to four atoms gave a result, for 4 to 38 core-hours each, and most larger ones hadn't after three hours on 16 CPUs. Its stress missed its energy's slope by enough to move the volumes of elemental H, Mn and Fe by 4 to 5%, and its forces on Zr were noisy by up to 0.08 eV/Å. Two elements that it doesn't take here converged in it to energies that seem too low by over 0.1 eV per atom, and a compound could do the same.", "caveats": ["In our tests this functional took one or more elements, which it isn't run on, to energies that seem too low by over 0.1 eV per atom. A compound could do the same."]}, "structure": {"origin_choice": 2, "cell": {"a": 14.681}, "sites": [["Na", "8a", 0.125, 0.125, 0.125], ["Na", "16d", 0.5, 0.5, 0.5], ["Si", "8b", 0.375, 0.375, 0.375], ["Si", "32e", 0.2821, 0.2821, 0.2821], ["Si", "96g", 0.0674, 0.0674, 0.8712]], "relaxed_in": "OFR2", "starting_structure": "a measured one from the Crystallography Open Database", "before_relaxation": {"space_group": "Fd-3m", "origin_choice": 2, "cell": {"a": 14.716}, "sites": [["Na", "8a", 0.125, 0.125, 0.125], ["Na", "16d", 0.5, 0.5, 0.5], ["Si", "8b", 0.375, 0.375, 0.375], ["Si", "32e", 0.282, 0.282, 0.282], ["Si", "96g", 0.0674, 0.0674, 0.8712]]}}, "values": {"volume_Å3_per_atom": 19.78, "density_g_per_cm3": 2.29, "formation_energy_eV_per_atom": 0.001, "band_gap_eV": 0.0, "magnetic_order": "none"}, "measured": ["Measured at an unlisted temperature: a = 14.716 Å (Stefanoski et al., Crystal Growth & Design, 2013; COD 4507227). The relaxed volume is 0.7% smaller. In the measured cell, the relaxed fractional coordinates put every atom within 0.01 Å of its measured place."], "notes_on_the_results": {"notes": ["Relaxed Na₃Si₁₇: space group Fd-3m, 40 atoms in the primitive cell, 19.78 Å³ per atom, 2.29 g/cm³", "Neighbours: Na1 has 28 Si (12 at 3.91 and 16 at 4.00 Å). Na2 has 20 Si (2 at 3.18, 6 at 3.27 and 12 at 3.37 Å). Si1 has 4 Si at 2.36 Å and 4 Na at 3.18 Å. Si2 has 4 Si (1 at 2.36 and 3 at 2.37 Å) and 3 Na at 3.27 Å. Si3 has 4 Si (2 at 2.35, 1 at 2.37 and 1 at 2.39 Å) and 2 Na at 3.37 Å [2 more Na at 3.91 to 4.00 Å].", "Formation energy: 0.001 eV per atom, from bcc Na (space group Im-3m) and Si (space group Fd-3m).", "Magnetism: no moments survive from a start with parallel spins.", "Band gap (OFR2): none, so it is a metal. Its Fermi level lies about 0.8 eV above a gap of about 0.9 eV, with 6 electrons between them for every 40 atoms. The density of states at the Fermi level, averaged over about 0.1 eV, is 0.31 per eV per atom."]}, "run_times": {"this_calculation": ["The learned potential PET-MAD, first guess at the structure, which DFT may not use (40 atoms): 10 s on 4 vCPUs (Intel Xeon).", "VASP, OFR2 single point (40 atoms, 2×2×2 k-mesh, spin-polarised, light settings): 4.8 min on 16 vCPUs (AMD EPYC).", "The learned potential PET-OMat, finite-difference Hessian to precondition DFT's relaxation, 2 runs (40 atoms): 11 to 15 s each on 4 vCPUs.", "VASP, OFR2 relaxation, 2 runs (40 atoms): 28 min (4×4×4 k-mesh, 3 steps) and 57 min (3×3×3 k-mesh, 4 steps) on 16 vCPUs (AMD EPYC).", "VASP, OFR2 single point with band energies (40 atoms, 4×4×4 k-mesh, bands at 22 k-points): 27 min on 16 vCPUs (AMD EPYC).", "Together these used 31 vCPU-hours."]}}